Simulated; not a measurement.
{"material": "amorphous Zn₇₀Si₃₀ oxide", "nominal_atomic_percent": {"O": 56.52, "Si": 13.04, "Zn": 30.43}, "how_its_cells_were_made": "The learned potential PET-MAD-S 1.6 cooled 6 melts of about 100 atoms (starting temperature 3200 to 3800 K) at 71 to 84 K/ps, with its pressure corrected to DFT's, to 45% of their starting temperature, and then to 300 K in a few ps. VASP, in r²SCAN+rVV10 without spin, then relaxed each glass's atoms and volume at 0 K. Springs kept the hot anions from pairing. So fast a quench leaves more disorder than a real glass has, and the composition may really crystallise or unmix.", "cell": "Number 2 of 6. One cell's values scatter about the glass's.", "atoms_in_the_cell": {"O": 57, "Si": 13, "Zn": 31}, "structure": {"method": "A learned potential's quench, last relaxed in r²SCAN+rVV10 by our DFT code.", "cubic_cell_side_angstrom": 10.685, "positions_angstrom": {"O": [[1.58, 0.67, 5.35], [9.21, 7.37, 2.58], [6.17, 6.25, 6.21], [5.39, 1.37, 1.42], [6.05, 8.68, 7.36], [2.43, 0.92, 2.96], [1.57, 4.56, 7.36], [9.88, 10.52, 3.34], [6.12, 3.57, 2.83], [7.54, 0.45, 6.69], [3.21, 4.87, 5.26], [7.09, 6.46, 9.55], [5.28, 1.3, 8.32], [8.7, 4.63, 5.95], [2.82, 9.86, 7.82], [9.05, 2.0, 5.21], [3.06, 2.51, 6.7], [10.2, 2.99, 2.94], [10.36, 10.63, 6.98], [1.23, 5.54, 1.99], [7.99, 2.2, 1.44], [3.38, 7.03, 3.13], [4.66, 6.81, 10.58], [0.33, 6.02, 4.96], [2.77, 0.46, 10.64], [8.3, 7.91, 5.93], [9.81, 3.0, 7.81], [9.64, 5.56, 8.17], [7.16, 0.86, 4.04], [0.55, 9.87, 9.71], [6.73, 9.32, 2.39], [10.28, 7.5, 10.47], [1.21, 3.33, 4.96], [8.2, 5.31, 3.64], [2.69, 5.1, 10.35], [0.42, 4.0, 10.67], [6.62, 6.54, 1.93], [1.21, 1.61, 8.9], [7.99, 1.17, 9.35], [3.25, 7.75, 6.5], [8.69, 5.3, 0.96], [4.18, 9.3, 2.2], [2.49, 3.3, 1.62], [1.49, 8.67, 1.88], [7.4, 3.98, 8.2], [0.3, 1.13, 0.73], [4.26, 0.25, 5.05], [6.44, 2.73, 5.75], [2.47, 9.26, 4.17], [5.6, 9.77, 9.88], [8.77, 9.02, 8.88], [5.8, 8.43, 4.81], [9.22, 9.74, 0.71], [6.1, 3.56, 0.16], [2.62, 7.44, 9.05], [4.35, 5.53, 8.29], [0.73, 7.99, 7.33]], "Si": [[2.28, 8.28, 7.71], [1.74, 4.51, 0.83], [2.74, 0.16, 4.39], [8.15, 6.14, 2.26], [2.87, 8.52, 2.76], [1.21, 0.61, 10.17], [6.38, 2.7, 1.54], [3.57, 6.21, 9.56], [7.51, 1.5, 5.49], [9.86, 9.02, 10.08], [6.66, 7.83, 6.09], [8.85, 4.27, 7.52], [2.29, 3.79, 6.09]], "Zn": [[8.85, 1.54, 3.12], [6.08, 5.48, 0.35], [8.97, 6.23, 9.85], [4.4, 9.3, 6.24], [6.0, 7.98, 9.56], [0.75, 3.53, 8.8], [3.48, 1.64, 1.37], [8.94, 0.92, 0.26], [6.84, 10.44, 8.41], [0.67, 10.43, 2.11], [9.65, 3.68, 1.26], [9.62, 8.85, 7.15], [5.8, 10.25, 3.84], [0.47, 6.1, 6.92], [8.6, 9.24, 2.53], [6.89, 4.16, 4.49], [4.16, 6.07, 6.37], [1.42, 2.66, 3.16], [1.59, 0.71, 7.25], [4.04, 0.1, 9.19], [2.0, 5.88, 3.94], [10.32, 0.36, 5.13], [9.19, 1.17, 7.83], [4.85, 2.03, 6.59], [6.55, 2.52, 9.22], [9.18, 6.5, 4.9], [5.65, 10.11, 1.05], [5.43, 7.71, 2.85], [10.03, 3.85, 4.75], [0.27, 7.16, 1.56], [6.3, 5.52, 8.06]]}}, "density": {"method": "The volume that VASP's r²SCAN+rVV10 gave after the learned potential's quench.", "known_error": "It was 4% from the measured density (root mean square) in 45 oxide glasses and dense films.", "g_per_cm3": 4.5}, "thermal_conductivity": {"method": "Calculated by the harmonic theory of Allen and Feldman, in r²SCAN+rVV10 without spin, by our plane-wave PAW DFT code. That relaxed the cell's atoms again at its volume, to 0.003 eV/Å, and found its force constants by perturbation theory, at 500 eV and Γ. They were interpolated to 4×4×4 wavevectors, with the long-ranged forces of the Born charges. A mode's diffusivity sums its couplings to the others by the heat flux, and we gave that sum's delta function a Gaussian's standard deviation of 1.1 meV, which is four spacings of the lower half of the modes. The modes have Bose–Einstein statistics, and the structure is frozen at every temperature. Anharmonicity, the long free paths of sound waves, any electrons' heat and a film's interfaces are left out.", "known_error": "It usually reads low, and it failed its check on films. For about 55 bulk oxide glasses at room temperature, it gave a median 0.8 of the measured value, and 0.65 to 1.1 for eight in ten. About a quarter of those were measured as diffusivities, which we multiplied by our own heat capacities. For 19 oxide and nitride films the median was 0.8 too, but that range was 0.5 to 1.6, and it predicted the changes between one laboratory's films no better than assuming none. In–Zn and In–Ga–Zn oxides read 0.45 to 0.75, and no oxide of Hf or Zr could be checked. Other temperatures are nearly unchecked, and the cold values can be much lower still, as Si₃N₄'s was at 100 K.", "at_300_k_w_per_m_k": 0.644, "along_x_y_and_z_at_300_k_w_per_m_k": [0.624, 0.635, 0.672], "by_temperature_w_per_m_k": {"100 K": 0.398, "150 K": 0.501, "200 K": 0.566, "250 K": 0.611, "300 K": 0.644, "400 K": 0.687, "500 K": 0.713, "600 K": 0.729}}, "dielectric_response": {"method": "Perturbation theory in r²SCAN+rVV10 by our DFT code, on a shifted 2×2×2 mesh, with the ions' part from the harmonic modes at Γ. One soft mode can dominate that part in a cell.", "known_error": "These weren't themselves checked against measurements. In 356 oxide cells both constants were a median 2% above those of a method in VASP, whose static constant erred by about 25% against measured oxides. That one was 1.6 to 1.8 times too high for five of nine films with much La or Zr, and only 0.4 to 0.6 of the four highest measured constants, those of Nb₂O₅, SrTa₂O₆, LaLuO₃ and a bismuth borate.", "electronic_dielectric_constant": 3.23, "static_dielectric_constant": 12.4, "mean_born_charges_e": {"O": -1.85, "Si": 3.11, "Zn": 2.1}}, "run_times": ["r²SCAN+rVV10 relaxation, perturbation theory with a field and Allen–Feldman sums in our DFT code (101 atoms): 538 s on 16 vCPUs (AMD EPYC)."]}